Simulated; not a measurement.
{"formula": "Fr3PuF7", "space_group": "Cm", "property": "refractive index and optical absorption", "method": {"name": "r²SCAN by independent particles, moved to HSE06's gap, without excitons, local fields, phonons or spin–orbit coupling", "program": "dft", "known_error": "We have no test on magnets, and in our tests on 54 other crystals with direct gaps over 1.2 eV, it missed the refractive index measured below the gap by 3% on average."}, "notes": ["Spin–orbit coupling, which is left out, splits a partly filled f shell, and may change the gap and this spectrum markedly.", "The onsets share the error of HSE06's gap. We have no test on such magnets, and in our tests on four magnetic dioxides of actinides HSE06 missed the measured gap by 0.3 eV on average.", "Coordinates of k are in the reciprocal axes of the conventional cell.", "The remaining notes are on the crystal's structure and ground state.", "Nearly all the compounds of Fr from which the hull is built are copies of like elements' compounds, so a missing competing phase is likelier than usual.", "A partly filled 5f shell has several states in r²SCAN, and a calculation can end in one that is up to 0.1 eV per atom above the lowest, with another gap and another ranking of the magnetic orders.", "r²SCAN puts the filled 5f levels of plutonium too high and the empty ones too low, so the real gap may be much wider than r²SCAN's, as it was by 1.5 to 2 eV in our tests of three dioxides.", "r²SCAN can choose the wrong magnetic order, or give one to a crystal that really has none."], "caution": "Some of these results are doubtful; see the notes after them.", "values": {"refractive_index_at_long_wavelengths": 1.52, "electronic_permittivity": 2.32, "refractive_index_at_589_nm": 1.53, "refractive_index_at_589_nm_by_polarisation": {"at 11° from a": 1.52, "at 53° from c": 1.53, "along b": 1.54}, "birefringence_at_long_wavelengths": 0.018, "birefringence_at_589_nm": 0.02, "abbe_number": 72, "onset_of_direct_absorption_at_1_per_μm_eV": 6.12, "onset_above_band_gap_eV": 2.19, "onset_of_direct_absorption_at_10_per_μm_eV": 6.62, "direct_absorption_at_589_nm_per_μm": 0, "efficiency_of_an_ideal_solar_cell_0.5_μm_thick_by_direct_absorption_percent": 0.0}, "structure": {"cell": {"a": 10.289, "b": 9.254, "c": 7.644, "beta": 131.64}, "sites": [["Fr", "2a", 0, 0, 0], ["Fr", "4b", 0.016, 0.2674, 0.5593], ["Pu", "2a", 0.5508, 0, 0.1013], ["F", "2a", 0.3643, 0, 0.1581], ["F", "2a", 0.6996, 0, 0.9851], ["F", "2a", 0.8305, 0, 0.4536], ["F", "4b", 0.1175, 0.283, 0.268], ["F", "4b", 0.386, 0.1564, 0.815]], "relaxed_in": "r²SCAN", "starting_structure": "a guess, made by putting other elements into another crystal's structure, with its cell estimated from like compounds, by learned potentials and a fit to DFT's volumes"}, "ground_state": {"method": "r²SCAN", "program": "dft", "energy_above_hull_meV_per_atom": 0, "magnetic_order": "ferromagnetic", "kind_of_order_is_decided_in_this_method": false}, "notes_on_the_results": {"notes": ["Every transition is moved up by 2.20 eV, which makes the least direct gap 3.95 eV, as in HSE06. That is also its band gap, to within 0.02 eV.", "The transition across r²SCAN's least direct gap, at the zone-boundary point k = (0, 1, 0), is forbidden or nearly so: its Kane energy 2|p|²/m is under 0.01 eV. No transition at that point up to 3.0 eV higher has a mean Kane energy of 1 eV.", "Direct absorption that is under 1 per μm, but can still matter in a thick piece, begins at the least direct gap of 3.95 eV.", "Some polarisation reaches 1 per μm at 4.00 eV, but from 4.18 to 5.75 eV none does, and only at 6.42 eV do they all. The first polarisation lies along b and the last along b, 0° apart. In between, the strongest absorption falls back to 0.00 per μm, at 5.06 eV.", "Up to 11 eV, the mean ε₂, smoothed by 0.1 eV, has peaks of 0.39 at 6.6 eV, 0.81 at 8.4 eV, 0.70 at 9.4 eV and 0.72 at 10.0 eV.", "The shift exceeds the gap that it corrects, so the strength of the absorption near the edge is uncertain. Where that absorption is strong, the index is uncertain too, even at long wavelengths. In a magnet one shift for all transitions is crude, and those within an ion's own shell, which colour many such crystals, are missing. With Pu, spin–orbit coupling could lower the edge by anything from almost nothing to about 1.2 eV, and no value from this spectrum is corrected for that. If p, d or f levels of Pu form a band edge, spin–orbit coupling mixes them, which can brighten a weak or forbidden transition, though not one that parity forbids, and can shrink the spread between polarisations. r²SCAN misplaces the f levels of Pu, so the transitions from or to them are unreliable.", "A weaker band lies below the main absorption, and the onset at 1 per μm may be either's.", "The remaining notes are on the crystal's structure and ground state.", "The ground state's moments on plutonium are the spins alone, without the orbital moments that spin–orbit coupling brings. The real moments on plutonium, and their order, may be quite different, or they may vanish.", "The magnetic order is undecided, since the lowest states are too close to rank with confidence."]}, "run_times": {"this_property": ["HSE06 single point with band energies, 2 runs (11 atoms, 3×3×3 k-mesh, bands at 6 k-points, spin-polarised): 5.3 to 7.2 min each on 32 vCPUs (Intel Xeon).", "PBEsol+U single point, 2 runs (11 atoms, 12 k-points, spin-polarised): 14 to 60 s each on 4 vCPUs (Intel Xeon).", "PBEsol+U search for the lowest filling of the orbitals (11 atoms, 12 k-points, spin-polarised, light settings): 63 s on 4 vCPUs (Intel Xeon).", "r²SCAN single point with independent-particle optics, 2 runs (11 atoms, 144 k-points, spin-polarised): 2.2 min (1 k-point for the optics, 32 empty bands) and 6.5 min (62 empty bands, k·p interpolation between the k-points) on 16 vCPUs (Intel Xeon).", "Together these used 9.1 vCPU-hours."]}}